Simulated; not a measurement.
{"formula": "C11H13N3O3", "space_group": "P2_1", "property": "Bader charges", "method": {"name": "r²SCAN+rVV10, with Bader's analysis of the density", "program": "our DFT code", "known_error": "In our tests on over 100 crystals, our DFT code's and VASP's mean charges of an element differed by 0.01 e in the median, and by about 0.3 e at most, in perchlorates, where our DFT code's match a calculation with all the electrons."}, "notes": ["Sites are numbered by element in the order of the structure's list, and are given only where an element's atoms differ by 0.05 e or more.", "A Bader charge is not an oxidation state: in a salt it's usually smaller, and in an alloy it also counts how the atoms share the space.", "Our own script averages the atoms' charges, and gives any maximum of the density on a bond between two like atoms of a non-metal or metalloid to those atoms.", "The remaining notes are on the crystal's structure and ground state.", "In a crystal of molecules, the gap in r²SCAN+rVV10 was typically 35 to 45% narrower than by G₀W₀ in our tests."], "structure": {"cell": {"a": 3.845, "b": 13.764, "c": 10.235, "beta": 93.92}, "sites": [["C", "2a", 0.0122, 0, 0.3929], ["C", "2a", 0.0806, 0.0818, 0.3201], ["C", "2a", 0.1407, 0.334, 0.0987], ["C", "2a", 0.1623, 0.4267, 0.1515], ["C", "2a", 0.2138, 0.8996, 0.2375], ["C", "2a", 0.2225, 0.0716, 0.1987], ["C", "2a", 0.2928, 0.2562, 0.1697], ["C", "2a", 0.2919, 0.1563, 0.116], ["C", "2a", 0.2932, 0.9767, 0.1585], ["C", "2a", 0.4511, 0.2769, 0.2934], ["C", "2a", 0.4611, 0.3718, 0.3381], ["H", "2a", -0.011, 0.2935, 0.5811], ["H", "2a", 0.0064, 0.3221, 0.004], ["H", "2a", 0.0262, 0.1522, 0.3606], ["H", "2a", 0.0478, 0.4886, 0.0984], ["H", "2a", 0.0969, 0.5075, 0.5124], ["H", "2a", 0.1861, 0.1926, 0.5994], ["H", "2a", 0.2658, 0.8257, 0.2077], ["H", "2a", 0.2949, 0.6676, 0.3558], ["H", "2a", 0.4185, 0.5647, 0.2994], ["H", "2a", 0.4129, 0.9637, 0.0674], ["H", "2a", 0.4127, 0.8887, 0.5665], ["H", "2a", 0.4307, 0.7209, 0.6443], ["H", "2a", 0.4699, 0.1795, 0.8326], ["O", "2a", 0.0201, 0.7238, 0.4441], ["O", "2a", 0.4273, 0.211, 0.9193], ["O", "2a", 0.4785, 0.6356, 0.3064], ["N", "2a", 0.0742, 0.9097, 0.3532], ["N", "2a", 0.3231, 0.4462, 0.2688], ["N", "2a", 0.354, 0.1347, 0.9965]], "relaxed_in": "r²SCAN+rVV10", "starting_structure": "a measured one from the Crystallography Open Database"}, "values": {"mean_charges_e": {"C": 0.24, "H": 0.3, "O": -1.11, "N": -1.07}, "charges_of_unlike_sites_e": {"C1": 0.55, "C2": -0.04, "C3": -0.01, "C4": 0.53, "C5": 0.54, "C6": -0.02, "C7": -0.01, "C8": 0.64, "C9": -0.02, "C10": -0.02, "C11": 0.55, "H1": 0.62, "H2": 0.1, "H3": 0.11, "H4": 0.09, "H5": 0.07, "H6": 0.63, "H7": 0.07, "H8": 0.64, "H9": 0.63, "H10": 0.09, "H11": 0.08, "H12": 0.09, "H13": 0.65, "O1": -1.27, "O2": -0.78, "O3": -1.29, "N1": -1.33, "N2": -1.33, "N3": -0.57}, "mean_basin_volumes_Å3": {"C": 10.0, "H": 4.3, "O": 18.6, "N": 15.5}}, "ground_state": {"method": "r²SCAN+rVV10", "program": "our DFT code", "energy_above_hull_meV_per_atom": 243, "magnetic_order": "none"}, "notes_on_the_results": {"notes": ["The remaining notes are on the crystal's structure and ground state.", "Its volume ends 6% smaller than in the measured structure from which it began. The calculation leaves out thermal and zero-point expansion."]}, "run_times": {"this_property": ["Our DFT code, r²SCAN+rVV10 single point with Bader charges (60 atoms, 80 k-points): 33 s on 16 vCPUs (AMD EPYC)."]}}